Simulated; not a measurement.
{"reaction": "PbBr2 → PbBr + Br", "what": "Loss of Br from lead dibromide as a radical, in the gas", "about": "Each species is calculated as one uncharged molecule in vacuum, in its lowest form found, whatever its form in a real solid, liquid or vapour. Molecules are chosen to fill series, and some have never been made.", "series": ["Loss of Br from MBr2 as a radical, in the gas", "Loss of X from PbX2 as a radical, in the gas", "Loss of Br from PbBrₙ as a radical, in the gas"], "method": {"program": "The DFT code, in Gaussian basis sets, with all electrons and scalar relativity (X2C).", "structures": "Shapes, conformers and spins were searched with the learned potential OrbMol-v2. The lowest few of each spin were then relaxed in PBE0-D3(BJ), which also gave the harmonic vibrations. That used x2c-TZVPPall on C and H, and the energies' basis on other atoms.", "energies": "Single points on those structures, each with a search for lower electronic states, in x2c-TZVPPall (quadruple zeta from K on) with added diffuse functions, and with no counterpoise correction. Open shells are unrestricted, and so is a singlet where that lowers it. Each species has the spin that is lowest in ωB97M-V, which is the main method. ωB97M(2) is a double hybrid.", "CCSD(T)": "On restricted Hartree–Fock orbitals, in x2c-TZVPPall, plus MP2's change on going to x2c-QZVPPall with added diffuse functions. Hf to Hg instead have cc-pwCVTZ-PP and cc-pwCVQZ-PP, with core potentials. The valence is correlated, with any shells just under it, and the rest is frozen. It isn't extrapolated to a complete basis.", "thermal_terms": "An ideal gas at 1 bar, of rigid rotors with PBE0-D3(BJ)'s unscaled harmonic vibrations. The entropy of modes under about 100 cm⁻¹ is damped by Grimme's formula. Only one conformer counts, so entropies and free energies of floppy molecules are rough. All the methods share these terms, and the spin–orbit shift.", "charges_and_bond_orders": "Intrinsic charges and spin populations come from the DFT code's own form of intrinsic atomic orbitals, and bond orders are Wiberg–Mayer indices in similar orbitals.", "spin_orbit_coupling": "Its shift is that of self-consistent two-component PBE0, in a triple-zeta basis with spin–orbit core potentials on heavy atoms. A light degenerate radical has its first-order lowering instead, and a free F, Cl or Br atom has its hydride's shift plus that lowering (an atom's from the DFT code's built-in PBE atom)."}, "check_against_measurements": "On 36 measured main-group bond enthalpies (nearly all to H, halogens or alkyls, and none of them to Ga or In), ωB97M-V is off by a mean of 10 kJ/mol (3.1%), and passes the marks that were set beforehand. Its changes between like molecules are 18% off, and 40 of the 40 clear ones have the right sign. The other methods' mean errors are PBE0-D3(BJ) 4.7% on 39, r²SCAN-D4 5.4% on 39, ωB97M(2) 3.3%, CCSD(T) 3.3% on 38. Cases that the two ωB97M functionals were probably fitted to don't count for those.", "check_of_the_search": "Of 139 random reactions that were searched again, with 2.5 times the effort and other random starts, 0 of 263 species and 2 of 32 saddles came out over 4 kJ/mol lower. The largest fall in a barrier was 41 kJ/mol (13%). The reaction enthalpies moved by a mean of 0.1 kJ/mol (0.04%). That leaves out 1 whose repeat hadn't ended.", "doubts": ["PbBr has a degenerate ground state, whose spin–orbit lowering (about 41 kJ/mol to first order) is treated only roughly, and may be missed in part or wholly. Every method shares that error."], "products_less_reactants": {"enthalpy_at_298_K_kJ_per_mol": {"ωB97M-V": 263.6, "PBE0-D3(BJ)": 278.9, "r²SCAN-D4": 284.0, "ωB97M(2)": 275.1, "CCSD(T)": 273.2}, "agreement": "The 5 values agree on its sign. They span 20 kJ/mol, or 8% of ωB97M-V's.", "its_parts_kJ_per_mol": {"ωB97M-V electronic energy": 331.2, "spin–orbit shift": -67.3, "PBE0-D3(BJ) zero-point energy": -1.7, "heating to 298 K": 1.4}, "PBE0-D3(BJ)_entropy_at_298_K_J_per_mol_K": 113, "ωB97M-V_Gibbs_energy_at_1_bar_kJ_per_mol": {"298 K": 230, "500 K": 206, "700 K": 182}, "D3(BJ)_dispersion's_part_of_PBE0's_value_kJ_per_mol": 5.5}, "the_broken_bond_in_PBE0-D3(BJ)": {"ligand": "Br", "distances_Å": {"Pb–Br": 2.598}, "bond_order": 0.99, "relaxed_force_constant_N_per_m": 150, "ligand's_intrinsic_charge_e": -0.35, "ligand's_Bader_charge_e": -0.53, "electronic_energy_to_part_the_unrelaxed_fragments_kJ_per_mol": 345, "their_relaxation_afterwards_kJ_per_mol": {"the rest": 0, "the ligand": 0}}, "ceilings_on_the_rate": {"method": "A rough ceiling, as no path was searched: the equilibrium constant, times the rate at which the two products would rejoin if every collision of hard spheres 5 Å across did so, and at most kT/h. A barrier to rejoining, a change of spin or the need to line up makes the real rate lower, perhaps by powers of ten. It's the forward rate alone, in the high-pressure limit, so a small molecule at a reactor's pressure can be far slower, and a surface far faster. The rates aren't checked against measurements, and an error of 10 kJ/mol changes one 8-fold at 300 °C. The methods share their entropies, whose error can be tenfold too, and isn't in the spread.", "200 °C": {"log10_of_the_rate_per_s": {"ωB97M-V": -13.4, "PBE0-D3(BJ)": -15.1, "r²SCAN-D4": -15.7, "ωB97M(2)": -14.7, "CCSD(T)": -14.5}, "spread_across_methods_in_powers_of_ten": 2.2, "in_ωB97M-V": {"set_by": "the products' parting", "ΔH_kJ_per_mol": 264, "log10_of_the_prefactor_of_exp(−ΔH/RT)_per_s": 15.7}}, "300 °C": {"log10_of_the_rate_per_s": {"ωB97M-V": -8.4, "PBE0-D3(BJ)": -9.7, "r²SCAN-D4": -10.2, "ωB97M(2)": -9.4, "CCSD(T)": -9.2}, "spread_across_methods_in_powers_of_ten": 1.9, "in_ωB97M-V": {"set_by": "the products' parting", "ΔH_kJ_per_mol": 264, "log10_of_the_prefactor_of_exp(−ΔH/RT)_per_s": 15.7}}, "400 °C": {"log10_of_the_rate_per_s": {"ωB97M-V": -4.8, "PBE0-D3(BJ)": -6.0, "r²SCAN-D4": -6.4, "ωB97M(2)": -5.7, "CCSD(T)": -5.5}, "spread_across_methods_in_powers_of_ten": 1.6, "in_ωB97M-V": {"set_by": "the products' parting", "ΔH_kJ_per_mol": 264, "log10_of_the_prefactor_of_exp(−ΔH/RT)_per_s": 15.7}}}, "species": [{"species": "PbBr2", "name": "lead dibromide", "formula": "Br2Pb", "spin": "singlet", "spins_tried": ["singlet", "triplet"], "starts_relaxed": {"by the learned potential": 14, "by DFT, until clearly higher": 6}, "in_PBE0-D3(BJ)": {"bonds_to_the_centre": [{"ligand": "Br", "count": 2, "distances_Å": {"Pb–Br": 2.598}, "bond_order": 0.99, "relaxed_force_constant_N_per_m": 150, "ligand's_intrinsic_charge_e": -0.35}], "angles_degrees": {"Br–Pb–Br": [100]}, "centre's_charge_e": {"intrinsic": 0.71, "Bader": 1.06}, "dipole_moment_D": 4.11, "highest_filled_level_eV": -7.81, "orbital_gap_eV": 4.61, "zero_point_energy_kJ_per_mol": 2.9, "entropy_at_298_K_J_per_mol_K": 335, "strongest_harmonic_infrared_bands_[cm⁻¹,km/mol]": [[207, 48], [217, 17]], "atoms_Å": "Pb 0.000 0.000 0.000; Br -2.244 -1.223 0.469; Br 1.096 -1.700 -1.631"}}, {"species": "PbBr", "name": "lead monobromide", "formula": "BrPb", "spin": "doublet", "⟨S²⟩_in_ωB97M-V": 0.753, "spins_tried": ["doublet", "quartet"], "starts_relaxed": {"by the learned potential": 18, "by DFT, until clearly higher": 2}, "in_PBE0-D3(BJ)": {"bonds_to_the_centre": [{"ligand": "Br", "count": 1, "distances_Å": {"Pb–Br": 2.6}, "bond_order": 1.06, "relaxed_force_constant_N_per_m": 152, "ligand's_intrinsic_charge_e": -0.35}], "centre's_charge_e": {"intrinsic": 0.35, "Bader": 0.54}, "centre's_intrinsic_spin_population": 0.97, "dipole_moment_D": 3.36, "highest_filled_level_eV": -4.86, "orbital_gap_eV": 1.74, "zero_point_energy_kJ_per_mol": 1.3, "entropy_at_298_K_J_per_mol_K": 273, "strongest_harmonic_infrared_bands_[cm⁻¹,km/mol]": [[211, 28]], "atoms_Å": "Pb 0.000 0.000 0.000; Br -0.236 -2.575 0.272"}}, {"species": "Br", "name": "bromine atom", "formula": "Br", "smiles": "[Br]", "spin": "doublet", "⟨S²⟩_in_ωB97M-V": 0.752}], "run_times": ["search over shapes, conformers and spins, with the learned potential OrbMol-v2, 2 runs (2 to 3 atoms): 10 to 14 s each on 4 vCPUs (AMD EPYC).", "PBE0-D3(BJ) relaxations and vibrations, in the DFT code, 3 runs (1 to 3 atoms): 7 to 668 s each on 4 vCPUs (AMD EPYC, Intel Xeon).", "single points in four functionals, with PBE0's charges and bond orders, in the DFT code, 3 runs (1 to 3 atoms): 12 to 80 s each on 4 vCPUs (AMD EPYC, Intel Xeon).", "PBE0 single points without and with spin–orbit coupling, in the DFT code, 3 runs (2 to 3 atoms): 3 to 14 s each on 4 vCPUs (AMD EPYC).", "CCSD(T) in a triple-zeta basis, and MP2 in a quadruple-zeta one, in the DFT code, 2 runs (2 to 3 atoms): 18 to 25 s each on 8 vCPUs (AMD EPYC).", "CCSD(T) in a triple-zeta basis, and MP2 in a quadruple-zeta one, in the DFT code (1 atoms): 4 s on 4 vCPUs (AMD EPYC).", "PBE0-D3(BJ) single points of the two unrelaxed fragments, in the DFT code (2 atoms): 15 s on 4 vCPUs (AMD EPYC)."]}